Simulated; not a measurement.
{"formula": "Al8SbAs7", "space_group": "F-43m", "property": "core-level binding energy in X-ray photoemission", "of": {"line": "Al 2p3/2"}, "method": {"name": "HSE06 without the valence electrons' spin–orbit coupling, with a core electron taken out of one atom in a supercell of 64 atoms, and the valence electrons relaxed (ΔSCF)", "program": "dft", "known_error": "In our tests without moments, this calculation in HSE06 missed 25 measured lines of B to Ti by 0.45 eV on average, mostly on the low side."}, "notes": ["The hole leaves the supercell charged. The DFT code adds 0.21 eV for its periodic images, with the electrons' permittivity of 8.5 that it gives in r²SCAN.", "Counted from the valence band's top, an energy tells as much of that top as of the atom's charge, and a spectrum that is counted from the Fermi level would lie higher.", "If the valence band's top is mainly of the p states of Sb, spin–orbit coupling would raise it, and the energy with it, by tenths of an eV.", "The sites of Al are numbered as the structure lists them, and a value without a site is the mean over its atoms.", "The energies are the calculation's own, with no measured line to set their scale. In the supercell, the DFT code's search for a lower state of the electrons was off. Satellites, vibrations and surfaces are left out.", "The remaining notes are on the crystal's structure and ground state.", "The gap in r²SCAN is typically 20 to 30% too narrow, by our tests.", "With spin–orbit coupling a gap in r²SCAN is usually too narrow, so it needn't be nearer the real one than the gap without."], "structure": {"cell": {"a": 11.485}, "sites": [["Al", "16e", 0.13, 0.13, 0.13], ["Al", "16e", 0.6246, 0.6246, 0.6246], ["Sb", "4a", 0, 0, 0], ["As", "4b", 0.5, 0.5, 0.5], ["As", "24g", 0.5004, 0.25, 0.25]], "relaxed_in": "r²SCAN", "starting_structure": "an ordered model of a disordered alloy, made by putting other elements into a structure from the Materials Project or the Crystallography Open Database and relaxing it with the learned potential PET-OMat"}, "values": {"binding_energy_from_the_valence_band_top_eV": 72.8, "binding_energy_from_the_valence_band_top_by_site_eV": {"Al1": 72.63, "Al2": 72.97}, "counted_from": "the valence band's top"}, "ground_state": {"method": "r²SCAN", "program": "dft", "energy_above_hull_meV_per_atom": 20, "magnetic_order": "none"}, "notes_on_the_results": {"notes": ["The same calculation in plain r²SCAN gives a mean of 74.54 eV. Part of that difference is the core's own, and alike in all of the element's crystals."]}, "run_times": {"this_property": ["HSE06 single point (16 atoms, 32 k-points): 33 s on 16 vCPUs (AMD EPYC).", "r²SCAN DFPT permittivity and Born charges with their ground state (16 atoms, 4×4×4 k-mesh, 4×4×4 k-mesh for the density and further k-points of its own for the field's response): 19 s on 16 vCPUs (AMD EPYC).", "pydefect, image-charge correction: 1 s on 4 vCPUs (AMD EPYC).", "HSE06 ΔSCF core-level binding energy from a ground state and a spin-polarised core-hole run, 2 runs (64 atoms, 2×2×2 k-mesh): 12 to 29 min each on 32 vCPUs.", "r²SCAN single point (16 atoms, 32 k-points): 11 s on 4 vCPUs (AMD EPYC).", "r²SCAN ΔSCF core-level binding energy from a ground state and a spin-polarised core-hole run, 2 runs (64 atoms, 2×2×2 k-mesh): 62 to 78 s each on 16 vCPUs (AMD EPYC).", "Together these used 23 vCPU-hours."]}}